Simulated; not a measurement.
{"formula": "Hf2InB", "space_group": "R-3m", "property": "Bader charges", "method": {"name": "r²SCAN, with Bader's analysis of the density", "program": "our DFT code", "known_error": "In our tests on over 100 crystals, our DFT code's and VASP's mean charges of an element differed by 0.01 e in the median, and by about 0.3 e at most, in perchlorates, where our DFT code's match a calculation with all the electrons."}, "notes": ["A Bader charge is not an oxidation state: in a salt it's usually smaller, and in an alloy it also counts how the atoms share the space.", "Our own script averages the atoms' charges, and gives any maximum of the density on a bond between two like atoms of a non-metal or metalloid to those atoms.", "Electrons between the atoms, as in an electride, count as an atom's unless the density has a maximum there.", "The values leave out spin–orbit coupling."], "structure": {"cell": {"a": 3.403, "c": 22.599}, "sites": [["Hf", "6c", 0, 0, 0.2228], ["In", "3a", 0, 0, 0], ["B", "3b", 0, 0, 0.5]], "relaxed_in": "r²SCAN", "starting_structure": "a calculated one from the Alexandria database"}, "values": {"mean_charges_e": {"Hf": 1.55, "In": -0.9, "B": -2.21}, "mean_basin_volumes_Å3": {"Hf": 15.0, "In": 29.4, "B": 16.2}}, "ground_state": {"method": "r²SCAN", "program": "our DFT code", "energy_above_hull_meV_per_atom": 63, "magnetic_order": "none"}, "run_times": {"this_property": ["Our DFT code, r²SCAN single point with Bader charges (4 atoms, 3,200 k-points): 27 s on 4 vCPUs (AMD EPYC)."]}}